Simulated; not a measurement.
{"material": "amorphous As₂₈Ge₈Se₅₉S₅", "family": "infrared chalcogenide glasses", "design": {"base": "Se", "second": "As", "second_percent": 28, "third": "S", "third_percent": 5, "fourth": "Ge", "fourth_percent": 8}, "nominal_atomic_percent": {"As": 28.0, "Ge": 8.0, "S": 5.0, "Se": 59.0}, "method": "One cell of this glass, which learned potentials quenched from the melt and DFT then relaxed. One cell's values scatter about the glass's. The melts were cooled under a load, which was chosen to bring six trial glasses near their measured densities. So fast a quench leaves more disorder than a real glass has, and the composition may really crystallise or unmix. VASP then calculated the cells in r²SCAN+rVV10 at one k-point, without spin. A cell counts as relaxed if no force is over 0.15 eV/Å. A learned potential proposes how the ions follow a strain or a field, and directions in which it slides are pinned. That can leave one cell's modulus a fifth too high. The moduli are Voigt's averages, an upper bound. Neighbours are counted within 0.4 Å of the sum of their covalent radii but not across four-membered rings, and their means are over the atoms. The mean bond length averages each kind of bond's median. The formation energy is from the elements' crystals and molecules, whose runs had their own cutoff and k-meshes, with no correction. The electrons' responses are plain r²SCAN's. The spectrum is of independent electrons on a finer mesh, with the empty bands raised by HSE06's shift. Tauc's line is fitted where α is 100,000 to 400,000 per cm. The index is at 1550 nm, from that spectrum alone. The index leaves out the defects' absorption, below the Tauc gap or under 0.25 eV in r²SCAN. A nearly gapless cell's index can be a fifth from the others'.", "check_against_measurements": {"summary": "Against measurements on chalcogenide films and glasses, this method's mean error, and its root-mean-square error in a change, were: density 3% low and 4% (32 cases, and 1 with no value); Young's modulus 14% low and 20% (32 cases); index 7% high and 11% (18 cases); dielectric constant κ 4% high and 24% (8 cases, and 2 with no value); Tauc gap 22% low and 29% (27 cases). Over amorphous materials of all sorts, they were 1% high and 2% for 50 bond lengths, and 1% high and 13% for 53 coordination numbers. Between like materials the Tauc gap did no better than predicting no change. There were too few cases to judge dielectric constant κ. No formation energy or thermal conductivity was compared.", "properties": {"density": {"bar": "met", "least_change_taken_as_resolved": "10%"}, "Young's modulus": {"bar": "missed, with an error in a change of 20%, against a bar of 13% and 44% for predicting no change", "least_change_taken_as_resolved": "22%"}, "refractive index": {"bar": "missed, with an error in a change of 11%, against a bar of 3.5% and 22% for predicting no change", "least_change_taken_as_resolved": "13%"}, "mean bond length": {"bar": "missed, with an error in a change of 2.7% among films, against a bar of 2% and 22% for predicting no change", "least_change_taken_as_resolved": "4%"}, "mean coordination number": {"bar": "missed, with an error in a change of 13% (15% among films), against a bar of 10% and 69% for predicting no change", "least_change_taken_as_resolved": "17%"}}, "failed": {"Tauc gap, between like materials": "an error in a change of 29%, against a bar of 9% and 24% for predicting no change"}}, "atoms_in_the_cell": {"As": 28, "Ge": 8, "S": 5, "Se": 59}, "density_g_per_cm3": 4.312, "youngs_modulus_gpa": 16.409, "mean_coordination": 2.44, "mean_bond_length_angstrom": 2.401, "formation_energy_ev_per_atom": -0.094, "static_dielectric_constant": 9.316, "refractive_index": 2.685, "tauc_gap_ev": 1.728, "bulk_modulus_gpa": 14.276, "shear_modulus_gpa": 6.27, "electronic_dielectric_constant": 7.013, "hse06_gap_between_levels_at_gamma_ev": 1.774, "failures": [], "structure_from_the_learned_potential": {"cubic_cell_side_angstrom": 14.308, "positions_angstrom": {"As": [[2.023, 14.015, 0.116], [0.01, 13.288, 3.038], [11.677, 4.258, 1.401], [4.568, 12.13, 7.127], [8.674, 4.612, 14.203], [11.401, 1.955, 5.082], [3.946, 4.886, 12.025], [8.653, 3.696, 8.27], [9.073, 8.704, 2.67], [0.691, 8.37, 8.563], [13.497, 9.13, 0.869], [6.485, 2.254, 1.551], [1.315, 2.992, 14.28], [11.252, 1.335, 9.216], [1.337, 4.925, 9.419], [2.946, 9.541, 5.734], [12.26, 4.967, 5.792], [12.413, 6.487, 12.984], [0.151, 3.05, 3.504], [4.819, 8.026, 4.966], [14.302, 11.948, 6.179], [12.094, 9.818, 7.977], [2.963, 8.216, 13.655], [7.688, 1.371, 5.742], [8.946, 10.95, 5.005], [8.938, 12.225, 13.74], [6.34, 10.146, 12.182], [12.623, 12.687, 0.259]], "Ge": [[9.107, 7.768, 12.771], [3.665, 5.309, 6.234], [8.364, 13.954, 2.614], [8.535, 8.86, 9.411], [11.22, 13.8, 11.742], [5.275, 2.582, 8.224], [3.144, 14.136, 9.582], [3.187, 11.989, 11.899]], "S": [[13.651, 5.123, 3.979], [12.759, 2.924, 6.65], [11.151, 11.581, 1.645], [7.623, 10.369, 3.265], [3.671, 12.519, 14.024]], "Se": [[4.837, 6.769, 13.243], [6.502, 4.382, 9.191], [2.769, 13.76, 7.298], [3.348, 6.305, 4.105], [9.861, 0.561, 6.411], [7.088, 13.058, 0.831], [3.362, 6.106, 10.011], [9.99, 5.64, 8.764], [8.331, 11.011, 8.406], [1.44, 5.516, 7.062], [3.899, 11.57, 4.865], [2.901, 9.657, 11.567], [10.293, 8.831, 11.003], [13.614, 8.537, 6.579], [8.12, 5.716, 12.14], [13.882, 10.266, 9.545], [7.824, 11.974, 11.596], [4.899, 12.765, 10.39], [1.024, 8.039, 2.11], [0.268, 11.263, 0.523], [3.66, 2.137, 9.928], [12.068, 11.713, 12.441], [3.637, 10.086, 7.984], [10.501, 9.107, 4.554], [10.22, 13.5, 9.644], [2.539, 9.782, 2.487], [0.016, 11.056, 3.927], [12.729, 1.221, 11.178], [13.817, 8.454, 12.896], [13.575, 5.549, 0.554], [1.957, 3.874, 2.133], [7.006, 2.955, 13.641], [4.356, 3.03, 6.068], [5.319, 6.811, 6.988], [14.189, 14.219, 5.278], [8.976, 7.403, 7.568], [11.959, 11.852, 6.726], [13.902, 6.562, 9.783], [6.548, 6.214, 1.851], [8.745, 1.986, 2.437], [6.929, 13.694, 4.521], [9.724, 0.185, 13.422], [5.652, 4.226, 2.675], [7.257, 10.077, 6.522], [10.813, 3.543, 13.583], [4.353, 9.221, 1.014], [3.309, 1.679, 13.863], [2.265, 14.034, 2.536], [1.682, 4.897, 12.825], [7.627, 9.168, 13.99], [6.445, 8.464, 10.438], [12.842, 2.199, 1.875], [10.61, 13.112, 3.135], [10.225, 4.045, 4.795], [6.696, 0.696, 7.873], [10.688, 7.368, 0.159], [1.42, 13.378, 11.052], [9.648, 2.808, 10.268], [8.115, 6.708, 3.619]]}}, "structure_relaxed_by_dft": {"cubic_cell_side_angstrom": 14.241, "positions_angstrom": {"As": [[2.069, 14.025, 0.23], [0.014, 13.343, 3.086], [11.603, 4.25, 1.379], [4.571, 12.07, 7.19], [8.697, 4.478, 14.078], [11.328, 2.063, 5.105], [3.925, 4.862, 11.952], [8.587, 3.673, 8.182], [8.943, 8.542, 2.601], [0.64, 8.396, 8.483], [13.495, 9.09, 0.864], [6.449, 2.114, 1.393], [1.34, 3.034, 0.049], [11.289, 1.246, 9.02], [1.308, 4.948, 9.303], [2.922, 9.464, 5.796], [11.917, 5.14, 5.734], [12.417, 6.446, 12.903], [0.05, 3.161, 3.609], [4.85, 8.06, 4.989], [14.145, 11.935, 6.212], [11.911, 9.763, 7.89], [3.033, 8.111, 13.679], [7.566, 1.361, 5.656], [8.888, 10.836, 4.929], [9.027, 12.044, 13.628], [6.34, 10.102, 12.098], [12.582, 12.649, 0.258]], "Ge": [[9.083, 7.72, 12.693], [3.681, 5.31, 6.196], [8.372, 13.854, 2.59], [8.496, 8.809, 9.321], [11.269, 13.672, 11.608], [5.196, 2.551, 8.211], [3.093, 14.06, 9.635], [3.162, 11.925, 11.976]], "S": [[13.408, 5.224, 3.967], [12.484, 3.182, 6.751], [11.115, 11.543, 1.648], [7.596, 10.299, 3.147], [3.686, 12.483, 14.096]], "Se": [[4.932, 6.728, 13.12], [6.465, 4.329, 9.177], [2.727, 13.689, 7.355], [3.459, 6.291, 4.047], [9.765, 0.481, 6.198], [7.177, 12.923, 0.773], [3.285, 6.161, 10.005], [9.92, 5.611, 8.704], [8.221, 10.962, 8.333], [1.44, 5.631, 6.974], [3.891, 11.497, 4.923], [2.84, 9.6, 11.649], [10.267, 8.759, 10.914], [13.495, 8.548, 6.492], [8.129, 5.654, 12.048], [13.698, 10.274, 9.452], [7.883, 11.869, 11.484], [4.851, 12.673, 10.429], [1.065, 8.066, 2.201], [0.297, 11.256, 0.639], [3.686, 2.105, 10.013], [12.146, 11.61, 12.362], [3.681, 10.022, 8.047], [10.446, 8.997, 4.426], [10.248, 13.356, 9.524], [2.577, 9.832, 2.47], [0.029, 11.096, 3.95], [12.742, 1.186, 10.999], [13.873, 8.377, 12.824], [13.524, 5.566, 0.613], [1.898, 3.932, 2.236], [7.028, 2.849, 13.438], [4.213, 2.988, 6.085], [5.392, 6.739, 6.957], [14.079, 14.223, 5.351], [8.938, 7.363, 7.463], [11.755, 11.768, 6.592], [13.788, 6.56, 9.694], [6.491, 6.065, 1.766], [8.662, 1.976, 2.39], [6.836, 13.602, 4.434], [9.805, 0.094, 13.334], [5.514, 4.088, 2.464], [7.196, 9.981, 6.441], [10.855, 3.441, 13.478], [4.428, 9.123, 1.092], [3.342, 1.753, 13.852], [2.303, 14.062, 2.649], [1.682, 4.928, 12.818], [7.582, 9.093, 13.935], [6.442, 8.367, 10.391], [12.761, 2.215, 1.954], [10.607, 13.047, 3.177], [9.986, 4.042, 4.711], [6.638, 0.69, 7.812], [10.695, 7.342, 0.133], [1.385, 13.303, 11.142], [9.713, 2.733, 10.092], [7.945, 6.605, 3.627]]}}, "run_times": ["melt and quench on a learned NEP in LAMMPS, and an anneal on PET-MAD-S 1.6, 6 runs (100 atoms): 1,252 to 1,293 s each on 4 vCPUs (AMD EPYC).", "r²SCAN+rVV10 relaxation in VASP, 6 runs (100 atoms): 545 to 2,370 s each on 16 vCPUs (AMD EPYC, Intel Xeon).", "r²SCAN response to a field in VASP, 4 runs (100 atoms): 1,056 to 2,585 s each on 16 vCPUs (AMD EPYC, Intel Xeon).", "r²SCAN+rVV10 force constants in VASP, 4 runs (100 atoms): 545 to 1,087 s each on 16 vCPUs (AMD EPYC, Intel Xeon).", "r²SCAN+rVV10 elastic constants in VASP, 5 runs (100 atoms): 730 to 1,078 s each on 16 vCPUs (AMD EPYC, Intel Xeon).", "HSE06 levels in VASP, 4 runs (100 atoms): 170 to 270 s each on 16 vCPUs (AMD EPYC).", "r²SCAN optical spectrum in VASP, 4 runs (100 atoms): 351 to 1,029 s each on 16 vCPUs (AMD EPYC, Intel Xeon).", "r²SCAN+rVV10 elastic constants in VASP, with no result: 1,059 s on 16 vCPUs (Intel Xeon)."]}